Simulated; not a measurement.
{"formula": "Zn3Al4Cr2O12", "space_group": "C2/m", "property": "refractive index and optical absorption", "method": {"name": "r²SCAN+U by independent particles, moved to HSE06's gap, without excitons, local fields, phonons or spin–orbit coupling", "program": "dft", "known_error": "We have no test on magnets, and in our tests on 54 other crystals with direct gaps over 1.2 eV, it missed the refractive index measured below the gap by 3% on average."}, "notes": ["In a magnet one shift for all transitions is crude, and those within an ion's own shell, which colour many such crystals, are missing.", "The onsets share the error of HSE06's gap. In our tests on 44 magnetic insulators of 3d metals, HSE06 missed the measured gap, mostly an edge of absorption, by 0.7 eV on average, and was usually too wide.", "Coordinates of k are in the reciprocal axes of the conventional cell.", "The remaining notes are on the crystal's structure and ground state.", "In our tests on oxides, the gap in r²SCAN with a U missed measured ones by 0.5 eV on average, and was about as often too wide as too narrow.", "r²SCAN+U can choose the wrong magnetic order, or give one to a crystal that really has none."], "values": {"refractive_index_at_long_wavelengths": 1.85, "electronic_permittivity": 3.42, "refractive_index_at_589_nm": 1.87, "refractive_index_at_589_nm_by_polarisation": {"along b": 1.85, "at 29° from c": 1.86, "at 54° from a": 1.9}, "birefringence_at_long_wavelengths": 0.047, "birefringence_at_589_nm": 0.051, "abbe_number": 50, "onset_of_direct_absorption_at_1_per_μm_eV": 5.63, "onset_above_band_gap_eV": 0.45, "onset_of_direct_absorption_at_10_per_μm_eV": 6.43, "direct_absorption_at_589_nm_per_μm": 0, "efficiency_of_an_ideal_solar_cell_0.5_μm_thick_by_direct_absorption_percent": 0.0}, "structure": {"cell": {"a": 19.147, "b": 5.739, "c": 8.178, "beta": 114.7}, "sites": [["Zn", "4i", 0.0836, 0, 0.7117], ["Zn", "4i", 0.2488, 0, 0.6237], ["Zn", "4i", 0.4167, 0, 0.0422], ["Al", "4e", 0.25, 0.25, 0], ["Al", "4i", 0.1669, 0, 0.1654], ["Al", "8j", 0.0846, 0.2493, 0.3321], ["Cr", "2a", 0, 0, 0], ["Cr", "2d", 0, 0.5, 0.5], ["Cr", "4i", 0.3328, 0, 0.3338], ["O", "4i", 0.0114, 0, 0.2527], ["O", "4i", 0.1584, 0, 0.3916], ["O", "4i", 0.176, 0, 0.9396], ["O", "4i", 0.3226, 0, 0.0816], ["O", "4i", 0.3434, 0, 0.5864], ["O", "4i", 0.4891, 0, 0.7328], ["O", "8j", 0.0838, 0.2668, 0.5636], ["O", "8j", 0.0865, 0.2248, 0.1015], ["O", "8j", 0.247, 0.2262, 0.2296]], "relaxed_in": "r²SCAN+U (U = 1 eV on Cr)", "starting_structure": "a calculated one from the Materials Project"}, "ground_state": {"method": "r²SCAN+U", "program": "dft", "energy_above_hull_meV_per_atom": 2, "magnetic_order": "ferrimagnetic"}, "notes_on_the_results": {"notes": ["Every transition is moved up by 1.52 eV, which makes the least direct gap 5.29 eV, as in HSE06. The band gap in HSE06 is 5.18 eV, and without phonons nothing is absorbed between the two. The calculated cell is nearly 3 copies of a smaller one, whose bands it folds together, so the least direct gap here may be an indirect gap of that smaller cell.", "The transition across r²SCAN+U's least direct gap, at the zone-boundary point k = (0.5, 0.5, 0) in this cell's folded zone, is forbidden or nearly so: its Kane energy 2|p|²/m is under 0.01 eV. The first transition at that point whose mean Kane energy is 1 eV or more lies 1.59 eV higher.", "Direct absorption that is under 1 per μm, but can still matter in a thick piece, begins at the least direct gap of 5.29 eV.", "Some polarisation reaches 1 per μm at 5.57 eV, and at 5.66 eV all of them do, a spread of 0.09 eV. The first polarisation lies along b and the last along c, 90° apart.", "Up to 12 eV, the mean ε₂, smoothed by 0.1 eV, has peaks of 3.6 at 7.5 eV and 3.5 at 8.5 eV.", "The remaining notes are on the crystal's structure and ground state.", "Its opposed Cr moments are equal, as in an antiferromagnet, and it counts as ferrimagnetic only because no symmetry relates their sites."]}, "run_times": {"this_property": ["HSE06 single point with band energies (42 atoms, 16 k-points, bands at 6 k-points, spin-polarised): 88 s on 16 vCPUs (AMD EPYC).", "r²SCAN+U single point with independent-particle optics (42 atoms, 120 k-points, 60-point k-mesh for the optics, 269 bands, k·p interpolation between the k-points, spin-polarised): 2.1 min on 16 vCPUs (AMD EPYC).", "r²SCAN+U single point with independent-particle optics (42 atoms, 120 k-points, 1 k-point for the optics, 84 empty bands, spin-polarised): 87 s on 16 vCPUs (AMD EPYC).", "Together these used 80 vCPU-minutes."]}}